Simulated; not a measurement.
{"formula": "TiNb2Sn", "space_group": "P4_2/mmc", "property": "Mössbauer parameters", "of": {"nucleus": "119Sn"}, "method": {"name": "r²SCAN", "program": "dft", "known_error": "In our tests its isomer shifts missed 27 measured ones by 0.12 mm/s on average, and its splittings were typically a quarter off, and too large for tin(II)."}, "notes": ["The parameters are for atoms at rest. Velocities are for the γ ray of 23.87 keV. The splitting has the sign of eQVzz, for the excited level's tabulated quadrupole moment Q of −132 mb (Stone, IAEA, INDC(NDS)-0833, 2021).", "The hyperfine field rests on the calculated magnetic order, leaves out its orbital and dipolar parts, and isn't given as a value. At Sb in Pd₂MnSb it was 15% too large (Phys. Rev. C 13, OSTI 7362589).", "The isomer shift is against CaSnO₃ or SnO₂, from the density at the nucleus by a straight line that is fitted to the measured shifts of 27 sites. How well it ranks similar crystals hasn't been tested.", "Spin–orbit coupling is left out, which can move the gradients at and beside Sn. In our tests it moved some heavy elements' by next to nothing, and Bi's in Bi₂Se₃ by over half.", "The gradients are those of the magnetic state, whose order, uneven filling of the orbitals or slight distortion can give a site a gradient or an asymmetry that the structure's symmetry forbids.", "The remaining notes are on the crystal's structure and ground state.", "r²SCAN can give a metal moments that are too large, or that the real one lacks, and can choose the wrong order."], "structure": {"cell": {"a": 5.265, "c": 5.332}, "sites": [["Ti", "2e", 0, 0, 0.25], ["Nb", "4k", 0.2496, 0.5, 0.5], ["Sn", "2c", 0, 0.5, 0]], "relaxed_in": "r²SCAN", "starting_structure": "a calculated one from the Open Quantum Materials Database"}, "values": {"sites": {"Sn": {"isomer_shift_mm_per_s": 1.42, "quadrupole_splitting_mm_per_s": 0.12, "Vzz_1e21_V_per_m2": -1.32, "asymmetry": 0.65, "Vzz_axis": "at right angles to c", "contact_hyperfine_field_T": null}}}, "ground_state": {"method": "r²SCAN", "program": "dft", "energy_above_hull_meV_per_atom": 44, "magnetic_order": "ferromagnetic"}, "notes_on_the_results": {"notes": ["At Sn the calculation gives a contact hyperfine field of −12.0 T, counted as positive along the crystal's net spin moment.", "By Löwdin's projections, Sn's valence shell holds 1.24 s and 3.15 p electrons, of which the p orbital along the axis of Vzz holds 1.04 electrons, and the two across it 1.06 each on average. These counts move charge from anions to cations, so they compare only between sites with like neighbours, and to about 0.03 electron. In our tests an imbalance of under 0.2 electron followed the gradient poorly. In a few test crystals an s electron was worth about +3.6 mm/s of shift, and a p electron −0.4.", "The remaining notes are on the crystal's structure and ground state.", "Another structure of this formula, one from OQMD in space group Ama2, lies 6 meV per atom below the crystal."]}, "run_times": {"this_property": ["r²SCAN single point with electric field gradients, 2 runs (8 atoms, spin-polarised): 47 s (1,296 k-points) and 86 s (2,662 k-points) on 16 vCPUs.", "r²SCAN single point (8 atoms, 768 k-points, spin-polarised): 2.2 min on 4 vCPUs (AMD EPYC).", "Together these used 44 vCPU-minutes."]}}